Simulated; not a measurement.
{"formula": "ScAlTeO6", "space_group": "P-31c", "property": "point defect", "of": {"defect": "Sc vacancy"}, "method": {"name": "HSE06 supercell at one k-point, with the atoms held where r²SCAN left them after a search in PBEsol, and corrected for its size", "program": "VASP 6.6.1, with our DFT code for the band gap and the permittivities, and pydefect 0.10.1 for the correction", "known_error": "This sort of defect wasn't checked systematically, but donors' levels deeper than 0.1 eV were 0.3 eV from measured ones on average, and anion vacancies' 0.5 eV; it binds localised holes less deeply than our study in r²SCAN, by up to 2 eV in the widest gaps."}, "notes": ["Charges from +3 to −3 were calculated, in a supercell of 72 atoms whose images lie 9.9 Å apart. There, at one mean-value k-point, away from Γ, VASP relaxed 47 defect structures with PBEsol, and then, with r²SCAN, the best at each charge that the defect held. A relaxation stops, often at its first step in the second functional, once it is predicted to gain under 4 meV more in the first or 8 meV in the second, and that gain is counted. One that runs out of steps may have up to 50 meV left. The size correction (after Kumagai and Oba) uses a static permittivity of 13.3 to 13.4 by axis.", "VASP then ran HSE06 on six of the defect's structures and on the perfect cell, with the atoms held. Those are the states that were stable in r²SCAN or might become so, and the hybrid hasn't tested any other charge. The valence-band top is the perfect cell's highest level, moved by r²SCAN's step from its k-point to the true top, and the gap of 5.3 eV is HSE06's by our DFT code. These values leave out spin–orbit coupling, which hardly changes the ground state's gap.", "Each charge's spin was chosen at a k-point that splits degenerate levels, and in PBEsol unless another came close there, so a higher one may be the true one. Only the nearest neighbours are listed, so longer bonds may be left out.", "The remaining notes are on the crystal's structure and ground state.", "The gap in r²SCAN is typically 20 to 30% too narrow, by our tests."], "caution": "Some of these results are doubtful; see the notes after them.", "values": {"host_band_gap_eV": 5.29, "stable_charges": null, "transition_levels": [{"charges": "+3/+2", "above_valence_band_eV": null, "below_conduction_band_eV": null}, {"charges": "+2/+1", "above_valence_band_eV": null, "below_conduction_band_eV": null}, {"charges": "+1/-2", "above_valence_band_eV": null, "below_conduction_band_eV": null}, {"charges": "-2/-3", "above_valence_band_eV": 1.67, "below_conduction_band_eV": 3.62}]}, "structure": {"cell": {"a": 4.957, "c": 9.149}, "sites": [["Sc", "2b", 0, 0, 0], ["Al", "2c", "1/3", "2/3", 0.25], ["Te", "2d", "2/3", "1/3", 0.25], ["O", "12i", 0.0026, 0.355, 0.1361]], "relaxed_in": "r²SCAN", "starting_structure": "a calculated one from the Alexandria database"}, "ground_state": {"method": "r²SCAN", "program": "our DFT code", "energy_above_hull_meV_per_atom": 24, "magnetic_order": "none"}, "notes_on_the_results": {"notes": ["As the Fermi level rises through the gap, the defect's charge seems to go from +3 to +2, then +1, then −2, then −3. (+3/+2) isn't settled, and came out 0.04 eV above the valence-band top and 5.25 eV below the conduction-band bottom. (+2/+1) isn't settled, and came out 0.89 eV above the valence-band top and 4.41 eV below the conduction-band bottom. (+1/−2) isn't settled: at a charge of 0, a further hole may well be held like the one before it, but this method can't show by how much. The charge of +1 may not be stable at all, since the state at a charge of −1 may lie lower. (−2/−3) lies 1.67 eV above the valence-band top and 3.62 eV below the conduction-band bottom.", "Counting from the valence-band top, the study from r²SCAN's energies, in the same gap, has (+3/+2) at 0.55 eV; (+2/+1) at 0.98 eV; (+1/−2) unsettled at 1.43 eV; (−2/−3) at 2.13 eV. That study's energy at a charge of −2 isn't plain r²SCAN's, whose self-interaction tends to spread a carrier. The trapped hole's energy is taken from its orbital, as calculated in the same structure without that carrier. Not all of that study's levels are settled.", "At a charge of −3, its 6 nearest O (at first 2.15 Å away) move about 0.1 Å outwards. At a charge of −2, with one unpaired electron and 79% of the atoms' spin on one O, its 6 nearest O (at first 2.15 Å away) move about 0.1 Å outwards. At a charge of +1, with two unpaired electrons and 59% of the atoms' spin on one O, one O atom nearby moves 2.4 Å, into the empty site, and then has 1 O at 1.29 Å. At a charge of +2, with one unpaired electron and 66% of the atoms' spin on two O, one O atom nearby moves 2.4 Å, into the empty site, and then has 1 O at 1.28 Å. At a charge of +3, one O atom nearby moves 1.9 Å, into the empty site, and then has 1 O at 1.18 Å, while one other O atom moves 1.6 Å towards the site.", "At a charge of +3, HSE06 leaves a force of 2.0 eV/Å, net of any in the perfect cell, on an atom, so that state might gain up to some tenths of an eV by relaxing. With self-interaction taken out, the study in r²SCAN traps a hole 2.13 eV from the valence-band top, at a charge of −2. Methods can differ by half an eV or more on such a carrier, even on one structure.", "At a charge of −1 at least one starting structure didn't settle, or rearranged the whole cell, and is left out. At a charge of −1 or above, the vacancy's holes can bond the anions around it in many ways. So further starting structures brought those anions together, or moved one towards the empty site. The most promising new structures, if any, were also relaxed in r²SCAN, and count where it finds them clearly lower. A still lower one isn't ruled out. That near the valence-band top, and at so high a charge, (+3/+2) may not lie in the gap at all, given the error of the correction for the cell's size.", "These further numbers aren't settled. By HSE06's own states, at +3, +2, +1, −2 and −3, (+1/−2) lies 1.56 eV above the valence-band top.", "The study in r²SCAN has these doubts, which the hybrid hasn't tested. With the Fermi level at the conduction-band bottom, Al on Sc's site and a distant vacancy of Al together cost 1.6 eV less, so there this vacancy may turn into such a pair.", "HSE06 often makes so wide a gap too narrow, by a few tenths of an eV or, in the widest, by over 2 eV, so levels may lie further from one edge or both than is given, and one just inside the true gap may be missed."]}, "run_times": {"this_property": ["Our DFT code, r²SCAN single point (18 atoms, 75 k-points): 7 s on 4 vCPUs (AMD EPYC).", "Our DFT code, HSE06 single point with band energies (18 atoms, 32 k-points, bands at 3 k-points): 35 s on 16 vCPUs (AMD EPYC).", "Our DFT code, r²SCAN single point with band energies (18 atoms, 144 k-points, bands at 4 k-points): 12 s on 4 vCPUs (AMD EPYC).", "Our DFT code, r²SCAN DFPT Γ-point phonons, permittivity and Born charges with their ground state (18 atoms, 75 k-points, further k-points of its own for the field's response): 35 s on 16 vCPUs (AMD EPYC).", "pydefect, finite-size charge corrections, 64 runs: 1 to 3 s each on 4 vCPUs, summing to 2.1 min.", "Its runs, timed or not, include those on the perfect crystal, and the semilocal search for the defect's structures."]}}